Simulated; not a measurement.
{"formula": "FeGa2S4", "space_group": "I-4", "property": "band gap and magnetic moments under pressure", "method": {"name": "r²SCAN, from cells of slightly less and more volume with the shape and atoms relaxed, at 0 K", "program": "dft", "known_error": "In our tests of r²SCAN on nine mostly stiff crystals without moments, the gap's dE/d ln V was on average 1.0 eV from the measured one and its dE/dP 7 meV per GPa, though a soft crystal's error per GPa can be many times that, and those tests say nothing of a magnet's slopes."}, "notes": ["The remaining notes are on the crystal's structure and ground state.", "r²SCAN can choose the wrong magnetic order, or give one to a crystal that really has none."], "caution": "Some of these results are doubtful; see the notes after them.", "values": {"gap_slope_with_pressure_meV_per_GPa": -12.2, "gap_slope_with_log_volume_eV": 0.58, "least_direct_gap_slope_with_log_volume_eV": 0.48, "log_moment_slope_with_log_volume": 0.05, "hydrostatic_bulk_modulus_GPa": 47.8}, "structure": {"cell": {"a": 5.389, "c": 10.209}, "sites": [["Fe", "2a", 0, 0, 0], ["Ga", "2b", 0, 0, 0.5], ["Ga", "2c", 0, 0.5, 0.25], ["S", "8g", 0.252, 0.2553, 0.8716]], "relaxed_in": "r²SCAN", "starting_structure": "a calculated one from the Alexandria database"}, "ground_state": {"method": "r²SCAN", "program": "dft", "energy_above_hull_meV_per_atom": 9, "band_gap_eV": 0.65, "magnetic_order": "antiferromagnetic"}, "notes_on_the_results": {"notes": ["With 2% less and more volume (steps of 0.02 in ln V), and the shape and atoms relaxed, in the same magnetic order, the pressure changes by +0.99 and −0.92 GPa, which is a bulk modulus of 47.8 GPa. Each 1% of volume changes a by 0.35% and c by 0.30%.", "The r²SCAN gap changes by −12 meV when squeezed and by +12 meV when stretched, so dE/d ln V is 0.58 eV and dE/dP is −12.2 meV per GPa.", "The least direct gap changes by −10 meV when squeezed and by +10 meV when stretched, so its dE/d ln V is 0.48 eV and its dE/dP is −10.1 meV per GPa.", "The integral of the spin density's size, which is 0.57 μB per atom, changes by −0.11% when squeezed and by +0.11% when stretched, so d ln m/d ln V is 0.05.", "A slope of under 1 eV in the volume is within the method's error, so even its sign is unsure.", "The remaining notes are on the crystal's structure and ground state.", "The crystal lies 9 meV per atom above another structure of this formula, one from our own calculations in space group P-42m.", "Without a U, the gap in r²SCAN of a compound with moments on an open d shell can be several times too narrow."]}, "run_times": {"this_property": ["r²SCAN relaxation in a fixed cell, 9 runs (14 atoms, 128 k-points, spin-polarised): from 40 s (4 steps) to 3.4 min (8 steps) on 16 vCPUs, summing to 12 min.", "r²SCAN single point with band energies, 3 runs (14 atoms, 128 k-points, bands at 44 k-points, spin-polarised): 13 to 33 s each on 16 vCPUs, summing to 74 s.", "Together these used 3.4 vCPU-hours."]}}